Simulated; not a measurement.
{"property": "core-level binding energies and their shifts (XPS)", "surface": "amorphous HfO₂ with 6.7 F per nm²", "species": "SiMe3(NHSiMe3) (hexamethyldisilazane), adsorbed whole. Its N is bonded to 1 Hf of the surface.", "structure_from": "r²SCAN+rVV10 in our DFT code relaxed it, after a search with a learned potential. It's the lowest structure found in which the adsorbate stays whole, and its reactions, which may lead lower, weren't searched for. In that functional it lies at -1.57 eV from the clean slab and the free adsorbate.", "series": ["Core levels after adsorption of trimethylsilyl compounds, Me3SiX, on amorphous HfO₂ with 6.7 F per nm², changing the group X"], "slab": "The slab was cut from a glass that the learned potential PET-MAD-S 1.6 quenched from the melt, and that r²SCAN+rVV10 relaxed to zero stress. Its lower part is held, and carries three split water molecules. That potential placed the water, and annealed the slab, and r²SCAN+rVV10 then chose among several forms. The top's F atoms took the places of the hydroxyls from four split water molecules. Here its cell has 55 O, 28 Hf, 8 F, 25 H, 2 Si, 6 C and N in all, on 1.19 nm², which makes 0.84 of the added species per nm². This is one patch of 1.2 nm² of one glass, whose sites differ from each other and from other patches'. The clean face is metastable, as a rearranged form of a slab of 97 atoms lies about 0.3 eV lower in r²SCAN+rVV10.", "definition": "A binding energy is the energy that takes one electron out of that atom's core shell, with the other electrons relaxed and the nuclei held, as in the main line of an X-ray photoelectron spectrum (XPS). It counts from the clean face's vacuum level, with the substrate's own lines held where they are on the clean face, as spectra are aligned in practice. A measured spectrum counts from the sample's Fermi level, and so lies several eV lower, so it's the distances between the lines here, the substrate's included, that compare with one. A shift is this line less the other, so that a positive one is a higher binding energy. Its initial-state part is the change in the depth of the shell's Kohn–Sham level without a hole, and its final-state part is the rest, which is negative where the hole is better screened. Satellites, multiplets and vibrations are left out.", "method": "Plane-wave PAW DFT in VASP 6.6.1, in r²SCAN, HSE06 and PBEsol, all on that one structure, with a cutoff of 450 eV, real-space projectors, Gaussian smearing of 0.05 eV, the Γ point, and the Coulomb kernel cut off across the vacuum. The PAW files are O, Hf_sv_GW, F, H, Si_GW, C and N_GW. Each energy is the difference of two self-consistent total energies, with and without the hole (ΔSCF). The hole is spherical and has no spin, and the rest of the core is frozen. The runs have no spin. The electron leaves the slab. Our own classical correction turns the thin slab, with a hole in every cell, into a thick solid with one hole. It treats the hole as a charge in a layered dielectric (after Komsa and Pasquarello, Phys. Rev. Lett. 110, 095505, 2013), whose permittivity is the slab's own answer to a field in r²SCAN. With a hole the bands' fillings are held, with few or no empty bands, so VASP's warnings of too few bands and of their order are expected. The energy is minimised until a step gains under 3 meV, or for at most 16 steps (twice, if those still gain over 30), in PBEsol from the ground state's orbitals, and then in each other functional from the last one's. That aims at the state which grows out of the ground state, though where the hole pulls an empty level down, electrons can drift into it. Charges are Bader's, from critic2, and count the hole's own. They're only a rough guide to a shift, since a hole makes its atom's basin swell, and the border between two atoms of one element moves easily. So a species' gain of Bader electrons overstates what the hole draws from the slab, most of all where its atom is bonded to the surface. A bond here is a distance within about 0.4 Å of the sum of two covalent radii.", "scale": "The calculation gives only differences, so each functional is made to match one measured line of each element, which no shift depends on: Si 2p3/2 at 107.1 eV in SiH4 gas (our estimate from the 107.3 eV that Ozaki et al., 2016 give for Si 2p, which we take for the doublet's centre); N 1s at 405.52 eV in NH3 gas (as given by Jana and Herbert, 2023); C 1s at 290.84 eV in CH4 gas (as given by Wang and Chong, 2025); Hf 4f7/2 at 14.2 eV from the Fermi level in hafnium (as given by the X-Ray Data Booklet), with HSE06 made to match r²SCAN on HfCl4 gas instead; O 1s at 539.9 eV in H2O gas (as given by Ozaki et al., 2016). ", "known_errors": "Our lab check was on OH, water and small molecules on oxides, half of them on TiO₂. r²SCAN missed 14 measured shifts between two lines of one element in one sample by 0.30 eV on average, or 11% of their mean size (HSE06 by 0.31 eV and PBEsol by 0.29 eV), and by 1.1 at most, and had the right sign in 14 of the 14 of 0.2 eV or more. It missed 4 distances between lines of unlike elements by 0.34 eV on average, or 0.16% (HSE06 by 0.26 eV and PBEsol by 0.53 eV), and by 0.5 at most. That met our own marks. It had no case like this one, with such a species on this sort of substrate, so these values' errors may be larger. A transition metal's own line in a compound is less sure: r²SCAN missed 6 measured shifts of Ti, Cr, Fe and Co between gases by 0.45 eV on average, or 18% (HSE06 by 0.30 eV). The scale of Hf is set in a metallic crystal, and carries over to other materials less well. On such scales r²SCAN's binding energies of gases were off from measurements by -0.1 to +0.1 eV for Sn, -1.2 to -0.3 eV for Ti, -1.1 to -0.3 eV for Cr, +0.3 to +0.4 eV for Fe and +0.2 to +0.9 eV for Co (at most 0.3%), and no other element was tested. A distance between such a line and another element's has that error too, and shifts between like compounds should be surer. On the molecules by which we chose the PAW files, r²SCAN's shifts differed on average from those of all-electron PySCF, whose whole core relaxes, by 0.18 eV for Si (7%; 6 molecules; 0.11 eV in the final-state part alone), 0.04 eV for N (1%; 8 molecules; 0.02 eV in the final-state part alone), 0.05 eV for C (1%; 10 molecules; 0.03 eV in the final-state part alone), 0.04 eV for Hf (2%; 3 molecules; 0.25 eV in the final-state part alone) and 0.03 eV for O (2%; 8 molecules; 0.05 eV in the final-state part alone). In tests on a few insulators and semiconductors, a line moved by 0.03 eV on average and 0.16 at most with the holes twice as far apart, at the same coverage (21 holes, in PBEsol); by 0.03 eV on average and 0.10 at most with a thicker slab (9 holes, in PBEsol); by 0.01 eV on average and 0.08 at most with a finer k-mesh (15 holes, in PBEsol); by 0.03 eV on average and 0.13 at most with a cutoff of 600 eV and exact projectors (9 holes, in r²SCAN). Between our thin slabs of one compound, the distance of the substrate's own lines from each other varies by up to about 0.4 eV (0.7 in SrTiO₃). No shift of a surface species from a free molecule was checked against measurements, and such a one also has the error of the face's vacuum level. The lines are for this coverage, and include the field of the species in the other cells. In three PBEsol tests outside metals, a quarter of the coverage moved a line by 0.14 to 0.37 eV, or 14 to 27% of the species' change to the vacuum level. A line also depends on its structure: bonds 0.02 Å shorter moved one molecule's Hf 4f by 0.22 eV.", "substrate": {"about": "Its own lines are of a hole on one atom near the clean slab's middle, which is only 7 Å under its outermost atoms, moved by their initial-state shifts to the mean of that element's atoms there.", "binding_energy_eV": {"Hf 4f7/2": {"r²SCAN": 21.88, "HSE06": 21.89, "PBEsol": 21.55}, "O 1s": {"r²SCAN": 535.63, "HSE06": 535.63, "PBEsol": 535.78}}, "standard_deviation_of_those_atoms'_levels_in_r²SCAN_eV": {"Hf": 0.26, "O": 0.31}, "electronic_permittivity_in_the_slab's_middle_in_r²SCAN": 4.3, "change_of_the_vacuum_level_from_the_clean_face's_in_r²SCAN_eV": -0.88}, "lines": [{"line": "Si 2p3/2", "atom": "Si1", "which_is": "Si in SiMe3(NHSiMe3), bonded to N and 3 C", "atoms_like_it_with_itself": 2, "bond_lengths_ang": {"N": [1.83], "C": [1.86, 1.87, 1.88]}, "height_over_the_clean_face's_outermost_heavy_atom_ang": 0.8, "binding_energy_eV": {"r²SCAN": 106.33, "HSE06": 106.37, "PBEsol": 106.28}, "shifts": [{"from": "free SiMe3(NHSiMe3)'s Si bonded to N and 3 C", "eV": {"r²SCAN": 0.43, "HSE06": 0.46, "PBEsol": 0.39}, "initial-state_part_in_r²SCAN_eV": 1.34, "final-state_part_in_r²SCAN_eV": -0.91}], "in_r²SCAN": {"bader_charge_without_and_with_the_hole_e": [2.85, 1.98], "species'_gain_of_bader_electrons_with_the_hole": 0.08, "range_of_the_like_atoms'_initial-state_shifts_from_this_one_eV": [0.0, 0.27], "correction_for_the_hole's_images_already_included_eV": 3.1}}, {"line": "N 1s", "atom": "N2", "which_is": "N in SiMe3(NHSiMe3), bonded to H and 2 Si, and to Hf of the surface", "atoms_like_it_with_itself": 1, "bond_lengths_ang": {"H": [1.03], "Si": [1.81, 1.83], "surface Hf": [2.42]}, "height_over_the_clean_face's_outermost_heavy_atom_ang": -0.2, "binding_energy_eV": {"r²SCAN": 404.03, "HSE06": 404.11, "PBEsol": 404.05}, "shifts": [{"from": "free SiMe3(NHSiMe3)'s N bonded to H and 2 Si", "eV": {"r²SCAN": 0.92, "HSE06": 0.99, "PBEsol": 0.86}, "initial-state_part_in_r²SCAN_eV": 2.14, "final-state_part_in_r²SCAN_eV": -1.22}], "in_r²SCAN": {"bader_charge_without_and_with_the_hole_e": [-1.93, -1.56], "species'_gain_of_bader_electrons_with_the_hole": 0.14, "correction_for_the_hole's_images_already_included_eV": 2.98}}, {"line": "C 1s", "atom": "C3", "which_is": "C in SiMe3(NHSiMe3), bonded to 3 H and Si", "atoms_like_it_with_itself": 6, "bond_lengths_ang": {"H": [1.09, 1.09, 1.09], "Si": [1.88]}, "height_over_the_clean_face's_outermost_heavy_atom_ang": 2.6, "binding_energy_eV": {"r²SCAN": 289.82, "HSE06": 289.87, "PBEsol": 289.84}, "shifts": [{"from": "free SiMe3(NHSiMe3)'s C bonded to 3 H and Si", "eV": {"r²SCAN": 0.23, "HSE06": 0.27, "PBEsol": 0.2}, "initial-state_part_in_r²SCAN_eV": 1.04, "final-state_part_in_r²SCAN_eV": -0.81}], "in_r²SCAN": {"bader_charge_without_and_with_the_hole_e": [-0.71, -1.38], "species'_gain_of_bader_electrons_with_the_hole": 0.08, "range_of_the_like_atoms'_initial-state_shifts_from_this_one_eV": [-0.29, 0.41], "correction_for_the_hole's_images_already_included_eV": 3.29}}, {"line": "Hf 4f7/2", "atom": "Hf4", "which_is": "surface Hf bonded to 3 O and 4 F, and to N of the species", "atoms_like_it_with_itself": 1, "bond_lengths_ang": {"O": [2.02, 2.02, 2.06], "F": [2.21, 2.23, 2.31, 2.53], "species N": [2.42]}, "height_over_the_clean_face's_outermost_heavy_atom_ang": -2.6, "binding_energy_eV": {"r²SCAN": 22.62, "HSE06": 22.65, "PBEsol": 22.22}, "shifts": [{"from": "the substrate's own line", "eV": {"r²SCAN": 0.73, "HSE06": 0.77, "PBEsol": 0.67}, "initial-state_part_in_r²SCAN_eV": 0.66, "final-state_part_in_r²SCAN_eV": 0.07}], "in_r²SCAN": {"bader_charge_without_and_with_the_hole_e": [2.7, 2.84], "correction_for_the_hole's_images_already_included_eV": 2.64}}], "agreement_of_the_functionals": {"shifts_whose_sign_they_agree_on": 4, "shifts_whose_sign_they_disagree_on": 0, "their_mean_span": "0.09 eV, or 16% of the shifts' mean size"}, "clean_face's_top_atoms'_binding_energies_in_r²SCAN_eV": ["Hf bonded to 5 O and F, 3.2 Å deep: 22.53", "Hf bonded to 6 O and F, 3.5 Å deep: 22.35", "Hf bonded to 5 F and O, 1.8 Å deep: 23.44", "Hf bonded to 3 O and 4 F, 2.7 Å deep: 22.87", "Hf bonded to 4 O and 2 F, 3.4 Å deep: 22.77"], "structure": {"about": "In Å, with z along the outward normal. The atoms with lines are numbered, and the rest of the species and the slab's nearest atoms follow.", "cell_ang": [[11.045, 0.0, 0.0], [-0.301, 10.819, 0.0], [0.0, 0.0, 26.0]], "atoms": ["Si1 0.00 0.00 0.00", "N2 1.07 1.07 -1.02", "C3 0.24 0.41 1.82", "Hf4 0.75 1.01 -3.42", "Si 2.77 1.26 -0.40", "C 4.06 1.78 -1.68", "H 3.70 2.42 -2.47", "H 4.83 2.33 -1.13", "H 4.59 0.91 -2.10", "C 2.72 2.67 0.83", "H 2.43 3.59 0.32", "H 3.71 2.82 1.26", "H 2.01 2.50 1.64", "C 3.40 -0.33 0.32", "H 3.39 -1.12 -0.43", "H 2.87 -0.69 1.20", "H 4.45 -0.17 0.61", "C -1.80 0.41 -0.28", "C 0.43 -1.79 -0.32", "H -1.98 1.48 -0.11", "H -2.37 -0.14 0.47", "H -2.16 0.15 -1.27", "H 1.04 -1.90 -1.22", "H 0.96 -2.23 0.52", "H -0.49 -2.36 -0.49", "H -0.40 -0.27 2.39", "H -0.09 1.43 2.04", "H 1.25 0.29 2.21", "H 0.66 2.00 -0.92", "O -0.13 2.14 -4.84", "O 2.50 1.29 -4.37", "O 0.52 -0.45 -4.84", "F -0.61 -0.62 -2.79", "F 1.35 3.08 -2.82", "F -1.05 2.15 -2.52", "F 2.52 -0.68 -2.77", "Hf 3.88 -0.38 -4.24", "F 0.30 4.58 -0.85", "F -0.78 6.47 -2.33", "F 2.85 5.10 -2.43", "O 4.38 4.14 -4.63", "O 5.90 -0.89 -4.04", "O 4.88 1.18 -5.11", "O -2.41 0.59 -4.35", "Hf 3.46 2.58 -5.80", "Hf -2.01 2.70 -4.28", "Hf -1.39 -1.29 -4.66", "Hf 0.69 4.98 -2.68", "F 1.54 6.58 -3.69"]}, "run_times": ["the ground state of a slab in VASP, in PBEsol and then r²SCAN and then HSE06, with its answer to a field (125 atoms): 4,674 s on 16 vCPUs (Intel Xeon).", "a core hole of a slab in VASP, in PBEsol and then r²SCAN and then HSE06, 4 runs (125 atoms): 1,265 to 2,257 s each on 16 vCPUs (AMD EPYC, Intel Xeon)."]}